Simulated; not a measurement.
{"formula": "Ba2TbNbO6", "space_group": "I4/m", "property": "relaxed structure and ground state", "method": {"name": "BLYP", "program": "our DFT code", "in_general": "The crystal is relaxed with density functional theory in our DFT code, a plane-wave PAW code, using BLYP, a GGA functional, with spin. DFT starts from a learned potential's guess (PET-MAD or PET-OMat) where that lies near the starting structure, and from the starting structure too where the guess goes far. A few collinear magnetic orders are tried wherever a moment survives, and the relaxation keeps the starting symmetry unless such an order lowers it. All this is at 0 K, for perfectly ordered crystals, without zero-point energy, spin–orbit coupling, a Hubbard U or long-range dispersion forces.", "caveats": ["Holding 4f in the core can leave false steps in formation energy against La and Lu, which keep it in the valence. We haven't measured them in BLYP. A frozen 4f shell overstates the lanthanides' contraction. In our r²SCAN tests against measured cells, insulators' volumes were typically 2% too large with Pr or Nd and 1 to 2% too small with Dy to Tm, against 0.5% too large with Y, La or Lu.", "Tb's filled 4f level can really lie above the anions' bands, and narrow the gap greatly. Tb₂O₃'s measured optical gap is 3.8 eV (quoted by Gillen et al., arXiv:1208.0503), while in our test HSE06 gave 5.1 with that shell frozen.", "Our PAW files hold the 4f electrons of Tb in the core, as those of a trivalent ion, so its 4f moments and levels are left out unless a method treats that shell by name."]}, "notes": ["Tb is calculated as trivalent, with its 4f electrons held in the core, so their moment and levels are left out. Its PAW file is pslibrary's, regenerated by Quantum ESPRESSO 7.5's atomic code with an added f projector that was set by agreement with VASP.", "Holding 4f in the core can leave false steps in formation energy against La and Lu, which keep it in the valence. We haven't measured them in BLYP. A frozen 4f shell overstates the lanthanides' contraction. In our r²SCAN tests against measured cells, insulators' volumes were typically 2% too large with Pr or Nd and 1 to 2% too small with Dy to Tm, against 0.5% too large with Y, La or Lu. Tb's filled 4f level can really lie above the anions' bands, and narrow the gap greatly. Tb₂O₃'s measured optical gap is 3.8 eV (quoted by Gillen et al., arXiv:1208.0503), while in our test HSE06 gave 5.1 with that shell frozen."], "values": {"volume_Å3_per_atom": 15.99, "density_g_per_cm3": 6.46, "formation_energy_eV_per_atom": -3.217, "band_gap_eV": 3.08, "least_direct_gap_eV": 3.08, "magnetic_order_without_4f_moments": "none"}, "structure": {"cell": {"a": 6.077, "c": 8.661}, "sites": [["Ba", "4d", 0, 0.5, 0.25], ["Tb", "2a", 0, 0, 0], ["Nb", "2b", 0, 0, 0.5], ["O", "4e", 0, 0, 0.2654], ["O", "8h", 0.2323, 0.2996, 0]], "relaxed_in": "BLYP", "starting_structure": "a measured one from the Crystallography Open Database", "before_relaxation": {"space_group": "I4/m", "cell": {"a": 5.984, "c": 8.482}, "sites": [["Ba", "4d", 0, 0.5, 0.25], ["Tb", "2a", 0, 0, 0], ["Nb", "2b", 0, 0, 0.5], ["O", "4e", 0, 0, 0.271], ["O", "8h", 0.242, 0.292, 0]]}}, "measured": ["Measured at an unlisted temperature: a = 5.984 Å and c = 8.482 Å (Fu and IJdo, Journal of Solid State Chemistry 179, 1022, 2006; COD 1528501). The relaxed volume is 5.3% larger. In the measured cell, the relaxed fractional coordinates put every atom within 0.08 Å of its measured place."], "notes_on_the_results": {"notes": ["Relaxed Ba₂TbNbO₆: space group I4/m, 10 atoms in the primitive cell, 15.99 Å³ per atom, 6.46 g/cm³", "Neighbours: Ba has 12 O (4 at 2.86, 4 at 3.04 and 4 at 3.26 Å) [BaO₁₂ cuboctahedron]. Tb has 6 O at 2.30 Å [TbO₆ octahedron]. Nb has 6 O at 2.03 Å [NbO₆ octahedron]. O1 has 1 Nb at 2.03 Å, 1 Tb at 2.30 Å and 4 Ba at 3.04 Å. O2 has 1 Nb at 2.03 Å, 1 Tb at 2.30 Å and 4 Ba (2 at 2.86 and 2 at 3.26 Å). The shortest Ba–Tb distance is 3.73 Å and Ba–Nb 3.73 Å.", "Formation energy: −3.217 eV per atom, from bcc Ba (space group Im-3m), hcp Tb (space group P6_3/mmc), bcc Nb (space group Im-3m) and O₂ molecules.", "Magnetism: no moments survive from a start with parallel spins. Tb's 4f moment is left out, since its 4f electrons are held in the core.", "Band gap (BLYP): 3.08 eV, direct, at the zone-boundary point k = (0.5, 0.5, 0). The valence bands are as high at the zone-boundary point k = (0, 0, 1), to within 0.01 eV. Here k is in the reciprocal axes of the conventional cell."]}, "run_times": {"this_calculation": ["Our DFT code, BLYP single point, 2 runs (10 atoms): 6 s (6×6×6 k-mesh) and 7 s (4×4×4 k-mesh, spin-polarised) on 4 vCPUs (AMD EPYC).", "Our DFT code, BLYP relaxation (10 atoms, 4×4×4 k-mesh, 6 steps): 16 s on 4 vCPUs (AMD EPYC).", "Our DFT code, BLYP single point with band energies, 2 runs (10 atoms, 4×4×4 k-mesh): 5 s (bands at 35 k-points) and 7 s (bands at 75 k-points) on 4 vCPUs (AMD EPYC).", "Together these used 2.7 vCPU-minutes."]}}